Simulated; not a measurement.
{"formula": "K2ThSeS2", "space_group": "C2/m", "property": "point defect", "of": {"defect": "K vacancy", "site": ["K", "2a", 0, 0, 0]}, "method": {"name": "r²SCAN+rVV10 supercell at one k-point, searched from several starting structures in PBEsol, corrected for its size, and set against HSE06's band edges", "program": "VASP 6.6.1, with our DFT code for the band edges and the permittivity, and pydefect 0.10.1 for the correction", "known_error": "This sort of defect wasn't checked systematically, but donors' levels deeper than 0.1 eV were 0.4 eV from measured ones on average, and anion vacancies' 0.6 eV, and localised holes were up to 0.8 eV too deep; formation energies were 0.5 eV off for Schottky and Frenkel pairs, nearly all in halides, and a like calculation of neutral oxygen vacancies was 0.8 eV off."}, "notes": ["Charges from +3 to −1 were calculated, in a supercell of 48 atoms whose images lie 11.7 Å apart. There, at one mean-value k-point, away from Γ, VASP relaxed 19 defect structures with PBEsol, and then, with r²SCAN+rVV10, the best at each charge that the defect held. A relaxation stops, often at its first step in the second functional, once it is predicted to gain under 4 meV more in the first or 8 meV in the second, and that gain is counted. One that runs out of steps may have up to 50 meV left. The size correction (after Kumagai and Oba) uses a static permittivity of 7.9 to 12.6 by axis. Of three sites it is on the one that is lowest at a charge of −1, by 0.08 and 0.28 eV in PBEsol. Its other charges were started only there, and on another site its levels may differ.", "The remaining notes are on the crystal's structure and ground state.", "The gap in r²SCAN+rVV10 is typically 20 to 30% too narrow, by our tests."], "caution": "Some of these results are doubtful; see the notes after them.", "values": {"host_band_gap_eV": 3.66, "stable_charges": [1, 0, -1], "further_charges_may_be_stable": true, "transition_levels": [{"charges": "+1/0", "above_valence_band_eV": null, "below_conduction_band_eV": null}, {"charges": "0/-1", "above_valence_band_eV": 0.89, "below_conduction_band_eV": 2.77, "kind": "hole localised at the defect"}], "formation_energy_with_fermi_level_at_valence_band_top_eV": {"+1": 1.2, "0": 1.46, "-1": 2.35}, "formation_energy_with_fermi_level_in_mid_gap_eV": 0.52, "growth_for_these_energies": {"favours_the_defect": "most", "chemical_potentials_from_elements_at_0_K_eV": {"K": -2.23}, "in_equilibrium_with": ["the phases into which the crystal would decompose, in its place", "solid K₂ThS₃ from Alexandria", "solid K₂ThSe₃ from Alexandria", "solid KTh₂Se₄S₂ from our own calculations"]}, "opposite_growth": {"chemical_potentials_from_elements_at_0_K_eV": {"K": -0.26}, "in_equilibrium_with": ["the phases into which the crystal would decompose, in its place", "solid K₂ThS₃ from Alexandria", "solid K₂ThSe₃ from Alexandria", "solid K₂Se from the Materials Project", "solid ThS from the Materials Project"], "adds_to_formation_energy_eV": 1.97}, "unpaired_electrons": {"+1": 0, "0": 1, "-1": 0}, "capture_of_a_carrier": {"charge_before": 0, "captures": "electron", "zero_phonon_line_eV": 2.77, "relaxation_energy_eV": 0.64, "mean_phonon_energy_meV": 22, "huang_rhys_factor": 29.4, "classical_barrier_to_nonradiative_capture_eV": 1.8, "emission_peak_if_radiative_eV": 2.14, "emission_width_at_300_K_eV": 0.44}}, "structure": {"cell": {"a": 7.461, "b": 12.997, "c": 7.827, "beta": 109.2}, "sites": [["K", "2a", 0, 0, 0], ["K", "2d", 0, 0.5, 0.5], ["K", "4g", 0, 0.3378, 0], ["Th", "4h", 0, 0.1721, 0.5], ["Se", "4i", 0.2124, 0, 0.7196], ["S", "8j", 0.2424, 0.1845, 0.291]], "relaxed_in": "r²SCAN+rVV10", "starting_structure": "a calculated one, made by putting other elements into a structure from the Materials Project or the Crystallography Open Database and relaxing it with the learned potential PET-OMat"}, "ground_state": {"method": "r²SCAN+rVV10", "program": "our DFT code", "energy_above_hull_meV_per_atom": 6, "magnetic_order": "none"}, "notes_on_the_results": {"notes": ["Aligned by the mean electrostatic potential, HSE06's valence-band top lies 0.32 eV below r²SCAN+rVV10's, and its conduction-band bottom 0.20 eV above r²SCAN+rVV10's, whose gap is 3.15 eV with the supercell's settings. These values leave out spin–orbit coupling, which narrows the ground state's gap by 0.06 eV. Unless it is said below, a deep level stays put while those edges move, so its depth changes by that edge's shift.", "The level (+1/0) isn't settled, since if the localised hole comes out too deep, it comes out too near the valence band. The crossing (+1/−1) doesn't depend on that, and lies 0.57 eV above the valence-band top. At the level (0/−1) the hole is localised on a single Se (one with 3 K and 2 Th neighbours). Its energy is taken from the orbital that it empties, in the distorted cell with that orbital filled, since r²SCAN would spread it out, and moves with the valence-band top from r²SCAN to HSE06.", "At a charge of −1, its 2 nearest Se (at first 3.10 Å away) move about 0.1 Å inwards, and its 4 nearest S (at first 3.39 Å away) move about 0.1 Å outwards. At a charge of +1, one S atom nearby moves 1.6 Å towards the site, and then has 1 Se at 2.24 Å. At a charge of 0 the defect has the localised hole. 72% of its orbital is on one Se. The Se's 2 bonds to Th, of 2.91 Å, lengthen by 0.20 Å, and its 3 bonds to K, of 3.22 to 3.27 Å, lengthen by between 0.03 and 0.14 Å. The Se moves 0.18 Å relative to those neighbours.", "These energies put the crystal 6 meV per atom above its competing phases of other formulas, which is within the functional's error, so it is taken as level with them, which narrows the chemical potentials' range or fixes them.", "At a charge of 0 the defect can capture an electron from the conduction-band bottom, which frees 2.77 eV. The atoms then move, by 3.8 amu^½ Å in mass-weighted distance, and give 0.64 eV to phonons, so the emission peaks at 2.14 eV. Of that relaxation, 0.24 eV is the correction for the cell's size, mostly for the ions' polarisation beyond it. The motion and its forces are only those within the cell. By the forces that set off that motion, the phonons' mean energy is 22 meV, and so the Huang–Rhys factor is 29. That makes the band 0.28 eV wide at half its height in the cold, and 0.44 eV at 300 K. The two states' parabolas cross 1.8 eV up, which is the classical barrier to capture without light. Any error in HSE06's gap passes into these energies. Stiff modes rule the phonons' mean energy, so the Huang–Rhys factor is a lower bound. In our tests in GaN, this method's emission peaks were 0.15 to 0.9 eV too low.", "Much of the conduction-band bottom lies on Th, whose 5f levels r²SCAN+rVV10 misplaces, so the defect's levels are less sure than usual.", "These further numbers aren't settled. A state at a charge of +2 isn't counted, since this method can't put a further, loosely held hole on the same footing as the trapped first one. If it is counted, then by r²SCAN+rVV10's own states, at +3, +2, +1, 0 and −1, without the trapped one, (+2/+1) lies 0.12 eV above the valence-band top.", "With the Fermi level at the valence-band top, Th on K's site and a distant vacancy of Th together cost 3.5 eV less, so there this vacancy may turn into such a pair. By this method a hole also traps itself in the perfect crystal, by 0.43 eV, so no more than the rest of its depth binds it to the defect.", "These numbers aren't settled, and are only for information. Counted from the valence-band top, the runs put the level (+1/0) at 0.25 eV.", "With the Fermi level less than 1.31 eV below the conduction-band bottom its energy is below zero, so it would form until it had pushed the Fermi level back.", "Only the nearest neighbours are listed, so longer bonds may be left out. HSE06 often makes so wide a gap too narrow, by a few tenths of an eV or, in the widest, by over 2 eV, so levels may lie further from one edge or both than is given, and one just inside the true gap may be missed. The edges' error also passes into the formation energies of charged states, and of those with a shallow or localised carrier."]}, "run_times": {"this_property": ["Our DFT code, r²SCAN single point, 2 runs (12 atoms): 9 s (3×3×3 k-mesh) and 28 s (108 k-points) on 4 vCPUs (Intel Xeon).", "Our DFT code, r²SCAN single point with band energies (12 atoms, 3×3×3 k-mesh, bands at 69 k-points): 14 s on 16 vCPUs (Intel Xeon).", "Our DFT code, r²SCAN single point with band energies, 2 runs (12 atoms): 16 s (3×3×3 k-mesh, bands at 10 k-points) and 23 s (4×4×4 k-mesh, bands at 4 k-points) on 4 vCPUs (Intel Xeon).", "Our DFT code, HSE06 single point with band energies (12 atoms, 20 k-points, bands at 1 k-point): 59 s on 16 vCPUs (Intel Xeon).", "Our DFT code, r²SCAN DFPT Γ-point phonons, permittivity and Born charges with their ground state (12 atoms, 3×3×3 k-mesh, further k-points of its own for the field's response): 19 s on 16 vCPUs (AMD EPYC).", "pydefect, finite-size charge corrections, 26 runs: 2 to 4 s each on 4 vCPUs, summing to 69 s.", "Its runs, timed or not, include those on the perfect crystal, and any on an element, but not those behind its hull of competing phases."]}}